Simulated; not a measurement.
{"title": "Ligand's swap with surface hydrogen, on Si(100)-(2×1), with one H on each dimer atom: SiMe₃(NHSiMe₃) swaps NHSiMe₃ for the hydrogen of Si–H", "sort": "ligand's swap with surface hydrogen", "process": "Steps of this sort occur in area-selective deposition. These molecules and this surface are one of many combinations that were calculated for comparison, and need not be a working process.", "equation": "Si–H* + SiMe₃(NHSiMe₃) → Si–NHSiMe₃* + SiHMe₃", "notation": "A star marks what is bound to the surface. Me is methyl and NHSiMe₃ is trimethylsilylamido.", "surface": "Si(100)-(2×1), with one H on each dimer atom", "molecules": ["SiMe₃(NHSiMe₃), hexamethyldisilazane (HMDS)"], "series": [{"series": "on Si(100)-(2×1), with one H on each dimer atom: SiMe₃L swaps L for the hydrogen of Si–H", "what_changes": "the ligand L", "here": "NHSiMe₃"}], "method": {"slab": "The slab was cut from the bulk crystal, with 7 atomic layers and an H-capped back. The lowest 2 layers and their H are held. The cell has r²SCAN+rVV10's own lattice constants. This is the flat monohydride, whereas a wafer that was last cleaned in HF is rougher and richer in H. For this record DFT relaxed all but the 32 held atoms of the slab's 80 (Si₅₆H₂₄), in a periodic cell of 10.87 by 10.87 Å at 90° (1.18 nm²) that is 27.5 Å high. Any DFT that went into making the slab beforehand, as for its lattice constants, was done in our DFT code, another plane-wave PAW code.", "dft": "Plane-wave PAW DFT in VASP 6.6.1, with a cutoff of 500 eV, a 2×2 mesh of k-points shifted from Γ by 0.5 and 0.5 of a step, Gaussian smearing of 0.01 eV and a dipole correction. Each gas is one molecule in a box, at the same cutoff. The PAW datasets are VASP's C_GW_new, H_GW, N_GW_new and Si, whose projectors are applied in real space on slabs. Structures were converged on r²SCAN+rVV10's own forces, to 0.03 eV/Å unless a doubt says otherwise, by our optimiser, in which a learned potential only chooses the next point. Each energy is then a single point from a fresh start, with its total moment held at a whole number. Where a closed shell on a slab had orbitals that polarise easily, or a narrow gap, a start with opposed moments was tried too, and a triplet if that won, if the gap was narrow or, in r²SCAN+rVV10, if one atom had filled and empty levels close together. A molecule with a small gap was tried at other total moments. Other methods began from r²SCAN+rVV10's moments, and on a slab kept an open shell's total. The lowest state is given, and that search can miss a lower one. The values in HSE06-D3(BJ), rev-vdW-DF2 and RPBE are such single points on r²SCAN+rVV10's structures, and not those methods' own minima or saddles. RPBE has no dispersion term, so can put a state that dispersion binds, as it does a large adsorbed molecule, far too high. Short launches in RPBE start each run, seed its spins, and print the charges of r²SCAN+rVV10's orbitals, which they then hold still. Their energies and forces, of which VASP can warn, aren't used.", "search": "Paths were searched with the potential PET-MAD (PET-MAD-S 1.6, learned from r²SCAN without spin), with D3(BJ) added. From 1 choice of reacting atoms it relaxed 220 poses with the bonds half made, tried to climb from 32 of them to saddles, and drove the bonds from 20 other starts, and found 29 paths, repeats included. A second learned potential made 134 further searches for saddles and relaxed 200 poses of the adsorbed gas. 5 of the lowest paths were then tried in DFT. The record gives one that runs downhill from the gas if there is one, and otherwise the lowest, preferring those without side reactions. Each saddle has a negative curvature in DFT, and was followed down on both sides. A lower path, or another reaction altogether, may exist. Any barrier between the gas and the path's start wasn't searched for in DFT.", "clusters": "A value “on a cluster” is the slab's in HSE06-D3(BJ), plus the named method's less HSE06-D3(BJ)'s on C6H29NSi6, which is cut from each structure around the reacting atoms, with H on its 8 cut bonds. A gas is its own cluster. Those runs are PySCF's, all-electron and scalar-relativistic (X2C), with density fitting and no counterpoise correction. The functionals are in x2c-TZVPPall with added diffuse functions, and the VV10 and rVV10 terms are evaluated on densities that were converged without them. Whatever the cluster leaves out, such as most of a molecule's binding by dispersion, stays the hybrid's. As a test of the cut, the change from r²SCAN+rVV10 to HSE06-D3(BJ) in the barrier differs by 0.10 eV between cluster and slab, or 5% of that value. In six other cases, ωB97M-V's values on a cluster lay a mean 0.07 eV (6%) from its values on the whole slab in our DFT code, mostly binding more, and 0.19 eV (25%) for one adsorption.", "zero_point_terms": "They are harmonic, from the vibrations of 12 atoms at and around the reacting bonds, with all the others held. Each is for r²SCAN+rVV10's own states, and needn't suit a method whose value is between others. None is given for a value whose free molecule isn't wholly among those atoms. DFT's are from central differences of 0.03 Å, which soften the turning of an X–H, so that a free H₂'s or HF's reads up to about 200i cm⁻¹. "}, "known_errors": ["This sort of step hasn't been checked against measurements. Where 17 of our saddles' energies from the gas were set against experiments, mostly for small molecules on silicon and metals, r²SCAN+rVV10 was off by 0.38 eV on average (70% of their mean size), and too low in 16. On the same structures the error was 0.30 eV (55%) in rev-vdW-DF2, 0.28 eV (51%) in RPBE. These checks, and any counts of repeated searches, are from calculations in our DFT code, another code. On our DFT code's structures for 81 cases, VASP's barriers and energies differed from that code's by a mean 0.016 eV in r²SCAN+rVV10 (1.4% of their mean size), by 0.009 eV or less in HSE06-D3(BJ) and RPBE (under 1%), and by 0.031 eV in rev-vdW-DF2 (3%). In the 38 quickest of 64 cases that were repeated whole, r²SCAN+rVV10's values differed by a median 0.013 eV (1%). But three of those searches ended with another path or site, and had values up to fourfold, or 1.5 eV, apart.", "In 97 random steps of this kind, searched with one potential, a second search with twice the tries found a path more than 0.1 eV lower, or one with no barrier, in 16, where barriers averaged 0.9 eV. Three slower ones hadn't ended, and neither search can find a mechanism that wasn't among its routes.", "In our DFT code, a finer k-mesh moved barriers and reaction energies by under 0.01 eV on average (under 1%), and by 0.17 eV at most.", "Energies are electronic ones, extrapolated to no smearing, with no zero-point, thermal or entropy terms and no spin–orbit coupling. They hold for this slab and coverage, and the slab's size wasn't varied for this case."], "reacting_bonds": {"site_and_mechanism": "at a SiH bonded to three Si", "bonds_to_form": ["Si55–N98", "Si81–H79"], "bonds_to_break": ["Si55–H79"], "bonds_free_to_break_or_stay": ["Si81–N98"]}, "outcome": "One saddle was found on the path.", "values": [{"quantity": "barrier", "definition": "The energy of the saddle less that of the adsorbed complex. The path itself starts 0.11 eV above the latter, and no barrier between those two was calculated.", "eV": {"r²SCAN+rVV10": 1.97, "HSE06-D3(BJ)": 1.87, "rev-vdW-DF2": 1.83, "RPBE": 2.9, "ωB97M-V on a cluster": 1.99}, "agreement": "The slab's 3 methods with dispersion span 0.14 eV, or 7% of r²SCAN+rVV10's value.", "zero_point_term_to_add_eV": {"r²SCAN+rVV10": -0.03}}, {"quantity": "saddle's energy from the gas", "definition": "The energy of the saddle less that of the reactants apart. It's negative where the saddle lies below the gas's level.", "eV": {"r²SCAN+rVV10": 1.47, "HSE06-D3(BJ)": 1.22, "rev-vdW-DF2": 1.3, "RPBE": 3.28, "ωB97M-V on a cluster": 1.38}, "agreement": "The slab's 3 methods with dispersion agree on the sign, and span 0.25 eV, or 17% of r²SCAN+rVV10's value. RPBE, without dispersion, has the same sign as r²SCAN+rVV10."}, {"quantity": "reverse barrier", "definition": "The energy of the saddle less that of the path's end.", "eV": {"r²SCAN+rVV10": 1.87, "HSE06-D3(BJ)": 1.86, "rev-vdW-DF2": 1.79, "RPBE": 2.53, "ωB97M-V on a cluster": 1.93}, "agreement": "The slab's 3 methods with dispersion span 0.08 eV, or 4% of r²SCAN+rVV10's value.", "zero_point_term_to_add_eV": {"r²SCAN+rVV10": -0.04}}, {"quantity": "largest rise", "definition": "Each method's own largest rise from one state to a later one, between the reactants and the products, among the states that it calculated. In r²SCAN+rVV10 it's from the adsorbed complex to the saddle.", "eV": {"r²SCAN+rVV10": 1.97, "HSE06-D3(BJ)": 1.87, "rev-vdW-DF2": 1.83, "RPBE": 3.28, "ωB97M-V on a cluster": 1.99}, "agreement": "The slab's 3 methods with dispersion span 0.14 eV, or 7% of r²SCAN+rVV10's value.", "zero_point_term_to_add_eV": {"r²SCAN+rVV10": -0.03}}, {"quantity": "adsorption energy", "definition": "The energy of the adsorbed complex less that of the reactants apart. It's negative where the gas binds, before it reacts. Only places near the reacting sites were searched.", "eV": {"r²SCAN+rVV10": -0.5, "HSE06-D3(BJ)": -0.65, "rev-vdW-DF2": -0.52, "RPBE": 0.38, "ωB97M-V on a cluster": -0.61}, "agreement": "The slab's 3 methods with dispersion agree on the sign, and span 0.15 eV, or 30% of r²SCAN+rVV10's value. RPBE, without dispersion, has the opposite sign to r²SCAN+rVV10."}, {"quantity": "reaction energy", "definition": "The energy of the products apart less that of the reactants apart. It's negative where the step releases energy. The surface after was relaxed from this path's end, and may not be in its lowest form.", "eV": {"r²SCAN+rVV10": -0.02, "HSE06-D3(BJ)": -0.15, "rev-vdW-DF2": -0.07, "RPBE": 0.48, "ωB97M-V on a cluster": -0.1}, "agreement": "The slab's 3 methods with dispersion agree on the sign, and span 0.13 eV."}, {"quantity": "reaction energy before anything leaves", "definition": "The energy of the path's end less that of the reactants apart.", "eV": {"r²SCAN+rVV10": -0.4, "HSE06-D3(BJ)": -0.64, "rev-vdW-DF2": -0.48, "RPBE": 0.75, "ωB97M-V on a cluster": -0.55}, "agreement": "The slab's 3 methods with dispersion agree on the sign, and span 0.24 eV, or 60% of r²SCAN+rVV10's value. RPBE, without dispersion, has the opposite sign to r²SCAN+rVV10."}, {"quantity": "desorption energy of what leaves", "definition": "The energy of the products apart less that of the path's end. It includes the surface's relaxation afterwards, and no barrier to it was searched for.", "eV": {"r²SCAN+rVV10": 0.38, "HSE06-D3(BJ)": 0.5, "rev-vdW-DF2": 0.41, "RPBE": -0.27, "ωB97M-V on a cluster": 0.46}, "agreement": "The slab's 3 methods with dispersion agree on the sign, and span 0.12 eV, or 32% of r²SCAN+rVV10's value. RPBE, without dispersion, has the opposite sign to r²SCAN+rVV10."}], "notes": ["A separate search over sites and conformers found no product of this equation alone that lies more than 0.05 eV below this path's.", "No rate is given, since the barrier or the vibrations that were calculated don't support one.", "HSE06-D3(BJ)'s exact exchange is on VASP's coarser grid (PRECFOCK = Fast). "], "states": {"about": "All of these are r²SCAN+rVV10's, unless a key names another method. An atom's number is its place in the cell, and a bonded neighbour is any atom within about 1.3 times the sum of the covalent radii, which at a saddle can be a mere contact. Energies count from the surface before the step, with any arriving gas far away. An imaginary wavenumber is from DFT's curvature along a direction that the optimiser's model gave, so its size is roughly a lower limit. Stiff vibrations are the harmonic ones above 1300 cm⁻¹, of the atoms around the reacting bonds alone. A slab's gap and edges are those of the whole thin slab at its k-points, surface states and underside included, so they aren't the material's own. Those points omit Γ, so they can overstate even the slab's gap, and serve only to compare states. Where a molecule has no bound empty level, its LUMO is a state of its box. The dipole is the whole cell's, and is positive where its positive end is on top. Bader's charges are left out where their basins were doubtful, and on a slab with covalent bonds between like atoms, where their signs can mislead. Hirshfeld's are on another scale, and are usually several times smaller. ", "in_order": [{"state": "the surface before the step", "is": "a minimum", "lengths_Å": {"Si55–H79": 1.49}, "stiff_vibrations_per_cm": [2156], "bonded_neighbours_Å": {"Si55": "H79 1.49, Si47 2.35, Si42 2.36, Si54 2.41", "H79": "Si55 1.49"}, "hirshfeld_charges_e": {"Si55": 0.07, "H79": -0.07}, "gap_eV": {"r²SCAN+rVV10": 1.69, "HSE06-D3(BJ)": 2.12}, "band_edges_from_the_vacuum_eV": {"r²SCAN+rVV10": {"highest_filled": -5.25, "lowest_empty": -3.56}, "HSE06-D3(BJ)": {"highest_filled": -5.5, "lowest_empty": -3.38}}, "dipole_e_Å": 0.04}, {"state": "the arriving gas", "is": "a molecule of Si₂C₆H₁₉N", "lengths_Å": {"Si81–N98": 1.73}, "stiff_vibrations_per_cm": [3549], "bonded_neighbours_Å": {"Si81": "N98 1.73, C86 1.87, C90 1.87, C82 1.87", "N98": "H108 1.01, Si95 1.73, Si81 1.73"}, "hirshfeld_charges_e": {"Si81": 0.42, "N98": -0.33}, "homo_lumo_gap_eV": {"r²SCAN+rVV10": 5.45, "HSE06-D3(BJ)": 5.77}}, {"state": "the adsorbed complex", "is": "a minimum off the path, the lowest that was found with the gas whole, which may lie at another site", "energy_eV": -0.5, "lengths_Å": {"Si81–N98": 1.73, "H85–Si50": 3.12, "Si95–H79": 3.15}, "stiff_vibrations_per_cm": [2175, 3532], "bonded_neighbours_Å": {"Si50": "H74 1.49, Si41 2.35, Si42 2.36, Si53 2.41", "H79": "Si55 1.49", "Si81": "N98 1.73, C90 1.87, C86 1.87, C82 1.87", "H85": "C82 1.09", "Si95": "N98 1.73, C97 1.87, C94 1.87, C96 1.87", "N98": "H108 1.01, Si81 1.73, Si95 1.73"}, "hirshfeld_charges_e": {"Si50": 0.07, "H79": -0.06, "Si81": 0.42, "H85": 0.02, "Si95": 0.42, "N98": -0.33}, "gap_eV": {"r²SCAN+rVV10": 1.69, "HSE06-D3(BJ)": 2.12}, "dipole_e_Å": 0.07}, {"state": "the path's start", "is": "a minimum", "energy_eV": -0.4, "lengths_Å": {"Si55–N98": 4.19, "Si81–H79": 4.03, "Si55–H79": 1.49, "Si81–N98": 1.73}}, {"state": "the saddle", "is": "a saddle", "energy_eV": 1.47, "lengths_Å": {"Si55–N98": 1.87, "Si81–H79": 1.81, "Si55–H79": 1.81, "Si81–N98": 1.99}, "angles_deg": {"H79–Si55–N98": 74, "Si81–N98–Si55": 99, "Si55–H79–Si81": 109, "N98–Si81–H79": 71}, "stiff_vibrations_per_cm": [1355, 3378], "bonded_neighbours_Å": {"Si55": "H79 1.81, N98 1.87, Si54 2.38, Si42 2.41, Si47 2.53", "H79": "Si81 1.81, Si55 1.81", "Si81": "H79 1.81, C90 1.88, C82 1.90, C86 1.91, N98 1.99", "N98": "H108 1.03, Si95 1.82, Si55 1.87, Si81 1.99"}, "hirshfeld_charges_e": {"Si55": 0.14, "H79": -0.11, "Si81": 0.37, "N98": -0.23}, "gap_eV": {"r²SCAN+rVV10": 1.59, "HSE06-D3(BJ)": 2.0}, "dipole_e_Å": 0.45}, {"state": "the path's end", "is": "a minimum", "energy_eV": -0.4, "lengths_Å": {"Si55–N98": 1.73, "Si81–H79": 1.5, "Si55–H79": 3.76, "Si81–N98": 4.26}, "stiff_vibrations_per_cm": [2141, 3483], "bonded_neighbours_Å": {"Si55": "N98 1.73, Si47 2.38, Si42 2.38, Si54 2.40", "H79": "Si81 1.50", "Si81": "H79 1.50, C82 1.87, C90 1.87, C86 1.87", "N98": "H108 1.02, Si55 1.73, Si95 1.74"}, "hirshfeld_charges_e": {"Si55": 0.16, "H79": -0.09, "Si81": 0.36, "N98": -0.32}, "gap_eV": {"r²SCAN+rVV10": 1.64, "HSE06-D3(BJ)": 2.08}, "dipole_e_Å": 0.35}, {"state": "the surface after the step", "is": "a minimum", "lengths_Å": {"Si55–N98": 1.73}, "stiff_vibrations_per_cm": [3525], "bonded_neighbours_Å": {"Si55": "N98 1.73, Si42 2.38, Si47 2.38, Si54 2.40", "N98": "H108 1.01, Si55 1.73, Si95 1.74"}, "hirshfeld_charges_e": {"Si55": 0.15, "N98": -0.32}, "gap_eV": {"r²SCAN+rVV10": 1.64, "HSE06-D3(BJ)": 2.08}, "band_edges_from_the_vacuum_eV": {"r²SCAN+rVV10": {"highest_filled": -4.84, "lowest_empty": -3.2}, "HSE06-D3(BJ)": {"highest_filled": -5.1, "lowest_empty": -3.03}}, "dipole_e_Å": 0.29}, {"state": "the leaving gas", "is": "a molecule of SiC₃H₁₀", "lengths_Å": {"Si81–H79": 1.49}, "stiff_vibrations_per_cm": [2172], "bonded_neighbours_Å": {"H79": "Si81 1.49", "Si81": "H79 1.49, C86 1.87, C82 1.87, C90 1.87"}, "hirshfeld_charges_e": {"H79": -0.1, "Si81": 0.37}, "homo_lumo_gap_eV": {"r²SCAN+rVV10": 7.34, "HSE06-D3(BJ)": 7.66}}]}, "structures": {"about": "Positions in Å of the reacting groups and the atoms that hold them, with the vacuum along +z. The slab is periodic in its plane, so two bonded atoms may be printed a cell apart. The minima and saddles are r²SCAN+rVV10's.", "the path's start": "Si42 6.87 9.44 13.72; Si47 9.59 12.15 13.73; Si54 10.37 8.65 14.92; Si55 8.67 10.35 14.93; H79 8.31 10.70 16.34; Si81 9.57 10.27 20.14; C82 10.79 9.11 19.34; H83 10.31 8.52 18.55; H84 11.63 9.66 18.89; H85 11.21 8.42 20.07; C86 10.39 11.10 21.61; H87 11.28 11.65 21.30; H88 10.69 10.36 22.36; H89 9.71 11.81 22.09; C90 8.07 9.32 20.74; H91 7.58 8.80 19.92; H92 7.33 9.98 21.21; H93 8.37 8.58 21.49; C94 8.01 13.79 17.62; Si95 7.68 12.47 18.90; C96 6.12 11.53 18.44; C97 7.39 13.27 20.56; N98 9.06 11.43 18.96; H99 8.93 14.34 17.85; H100 7.19 14.51 17.58; H101 8.12 13.37 16.61; H102 6.19 11.10 17.44; H103 5.94 10.70 19.14; H104 5.24 12.18 18.47; H105 8.26 13.87 20.86; H106 7.21 12.54 21.35; H107 6.52 13.94 20.53; H108 9.74 11.61 18.23", "the saddle": "Si42 6.90 9.43 13.81; Si47 9.52 12.03 13.86; Si54 10.54 8.58 14.86; Si55 8.73 10.07 15.24; H79 8.20 8.75 16.36; Si81 8.81 9.09 18.02; C82 9.67 7.39 18.02; H83 9.45 6.74 17.18; H84 10.75 7.47 18.14; H85 9.28 6.90 18.93; C86 9.98 9.89 19.31; H87 10.98 10.01 18.87; H88 10.10 9.21 20.16; H89 9.67 10.86 19.70; C90 7.15 8.77 18.85; H91 6.70 7.88 18.39; H92 6.41 9.56 18.83; H93 7.36 8.53 19.90; C94 8.02 13.62 16.86; Si95 7.51 11.95 17.50; C96 5.94 11.26 16.78; C97 7.42 12.15 19.35; N98 8.81 10.78 16.97; H99 9.01 13.88 17.24; H100 7.31 14.38 17.22; H101 8.05 13.68 15.77; H102 5.84 11.52 15.73; H103 5.89 10.17 16.86; H104 5.06 11.68 17.29; H105 8.29 12.69 19.73; H106 7.30 11.23 19.93; H107 6.55 12.78 19.54; H108 9.70 11.28 17.09", "the path's end": "Si42 6.89 9.45 13.76; Si47 9.58 12.14 13.77; Si54 10.42 8.63 14.88; Si55 8.72 10.31 15.02; H79 8.70 7.62 17.65; Si81 9.53 6.87 18.65; C82 10.64 5.65 17.79; H83 10.07 4.94 17.18; H84 11.36 6.14 17.13; H85 11.21 5.07 18.52; C86 10.54 8.13 19.60; H87 11.20 8.69 18.93; H88 11.17 7.64 20.34; H89 9.91 8.85 20.12; C90 8.35 5.98 19.80; H91 7.73 5.26 19.25; H92 7.68 6.67 20.31; H93 8.90 5.42 20.56; C94 7.91 13.34 17.33; Si95 7.48 11.56 17.69; C96 5.69 11.17 17.33; C97 7.84 11.16 19.48; N98 8.51 10.54 16.73; H99 8.91 13.56 17.69; H100 7.21 14.03 17.81; H101 7.89 13.55 16.26; H102 5.47 11.25 16.26; H103 5.46 10.15 17.63; H104 5.00 11.84 17.85; H105 8.89 11.34 19.73; H106 7.63 10.11 19.70; H107 7.23 11.77 20.15; H108 8.89 9.75 17.25"}, "run_times": ["search for the step's paths with the learned potential PET-MAD and D3(BJ) (108 atoms): 3,301 s on 16 vCPUs (AMD EPYC).", "first guesses at the step's saddles with the learned potential PET-MAD and D3(BJ) (108 atoms): 547 s on 16 vCPUs (AMD EPYC).", "searches for saddles and their ends with a learned potential, and not DFT, 3 runs (108 atoms): 19 to 135 s each on one shared H100.", "relaxations with a learned potential, and not DFT, 2 runs (94 to 108 atoms): 15 to 26 s each on one shared H100.", "checks of the proposed structures with the learned potential PET-MAD and D3(BJ), 2 runs (108 atoms): 61 to 150 s each on 8 vCPUs (AMD EPYC).", "search for the lowest product with the learned potential PET-MAD and D3(BJ) (108 atoms): 160 s on 16 vCPUs (Intel Xeon).", "single points of a molecule or a capped cluster in HSE06-D3(BJ), ωB97M-V, r²SCAN+rVV10, in a triple-zeta basis, in PySCF, 4 runs (14 to 28 atoms): 60 to 296 s each on 8 vCPUs (AMD EPYC).", "single points of a molecule or a capped cluster in HSE06-D3(BJ), ωB97M-V, r²SCAN+rVV10, in a triple-zeta basis, in PySCF, 3 runs (42 atoms): 416 to 548 s each on 16 vCPUs (AMD EPYC, Intel Xeon)."]}